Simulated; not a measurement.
{"material": "amorphous Hf₀.₅Nb₀.₅O₁.₆₄N₀.₄₁ on GaN", "family": "amorphous insulators on GaN and silicon carbide", "design": {"channel": "GaN", "host": "Nb", "guest": "Hf", "share": 0.5, "nitrogen": 0.2}, "what": "band alignment of amorphous Hf₀.₅Nb₀.₅O₁.₆₄N₀.₄₁ on GaN(0001)", "method": "The line-up is the mean of 10 stacks in r²SCAN, and the insulator's edges are the median of 6 vibrating cells in dielectric-dependent PBE0. All were quenched with the learned potential PET-MAD. The channel's edges are HSE06's, with spin–orbit coupling. The code is our DFT code, but for the channel's lattice and spin–orbit shift and the permittivity, which are VASP's. The interfaces are abrupt, with no interlayer. A stack has a gap if r²SCAN gives it over 0.3 eV at its one k-point. The others are averaged in, and the barriers are unsound if they are the majority. The optical permittivity is from r²SCAN in VASP.", "check_against_measurements": {"summary": "Barriers for holes were compared with 18 photoemission values from three groups, mostly of simple oxides on GaN. A change of insulator within one group's values was 0.63 eV off, against 1.03 eV for predicting no change, but among the metal oxides alone it was hardly better than predicting no change. Barriers for electrons failed the same check (1.6 eV off, no better than no change), and oxynitrides, the interface's own dipole and the other properties are unchecked.", "properties": {"barrier for holes": {"bar": "missed, with an error in a change of 0.63 eV, where 0.5 was allowed and predicting no change gives 1.03", "least_change_taken_as_resolved": "0.65 eV"}}, "failed": {"barrier for electrons": "an error in a change of 1.63 eV, against a bar of 0.50 and 1.60 for predicting no change"}}, "known_limit": "Against 12 measured cases on GaN and SiC, ten of this method's conduction edges were within about 0.8 eV, as often high as low. MgO's was about 3 eV too low, and that of an oxide of Al and Ti 1.5 eV too high. So a change in the barrier for electrons between insulators was no better than predicting none.", "caveats": ["By our own rule, a cell is partly crystallised if its cations' strongest Bragg peak is over half a perfect crystal's. Glassy ones have 0.15 to 0.4 of it, and some lie between.", "The hybrid's gaps of these glasses can miss those of real films by about 2 eV either way. Silica's is 9.9 eV against a measured 8.9 (Afanas'ev and Stesmans, 2000), and MgO's barriers on GaN are 2.3 eV for holes and 0.1 for electrons, against a measured 1.2 and 2.8 (Supardan and colleagues, 2019)."], "against_photoemission": "This very pair wasn't compared. In the check's HfO₂ on GaN, the barrier for holes is 0.31 eV above the median of 2 series of measurements (whose values span 1.3 eV). Nitrogen moves the valence edge, and this design may miss by another amount.", "percent_of_stacks_with_a_gap": 100.0, "channel_gap_ev": 3.154, "values": {"electron_barrier_ev": 0.391, "hole_barrier_ev": 0.237, "insulator_gap_ev": 3.782}, "standard_errors_of_sampling": {"electron_barrier_ev": 0.103, "hole_barrier_ev": 0.057, "insulator_gap_ev": 0.094}, "partly_crystallised_but_counted_with_the_rest": {"stacks": "0 of 10", "cells_of_the_glass": "0 of 6"}, "definitions": "The barrier for holes is the channel's valence edge less the insulator's, and that for electrons is the insulator's conduction edge less the channel's. By our own rule, the glass's valence edge passes over one filled level for every 20 anions, which in oxides usually puts it 0.2 to 0.7 eV under the highest, and with nitrogen can put it further. Its conduction edge passes over up to as many empty levels that are spread over fewer than ten atoms.", "run_times": ["r²SCAN and HSE06 on the channel's crystal in our DFT code (4 atoms): 11 s on 16 vCPUs (Intel Xeon).", "melt, quench and vibrations of the glass with PET-MAD, 6 runs (103 atoms): 875 to 1,107 s each on 4 vCPUs (Intel Xeon).", "r²SCAN relaxation of the glass in our DFT code, 6 runs (103 atoms): 410 to 1,751 s each on 16 vCPUs (AMD EPYC, Intel Xeon).", "levels of the glass in our DFT code, once with HSE06 and twice with dielectric-dependent PBE0, 6 runs (103 atoms): 524 to 1,019 s each on 16 vCPUs (Intel Xeon).", "melt and quench of the insulator on the channel with PET-MAD, 10 runs (286 atoms): 669 to 1,629 s each on 16 vCPUs (AMD EPYC, Intel Xeon).", "r²SCAN relaxation of the stack in our DFT code, 10 runs (376 atoms): 386 to 1,459 s each on 16 vCPUs (AMD EPYC, Intel Xeon)."]}